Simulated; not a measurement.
{"formula": "RbK2CeBr6", "space_group": "P2_1/c", "property": "Bader charges", "method": {"name": "r²SCAN+U (U = 1 eV on Ce), with Bader's analysis of the density", "program": "our DFT code", "known_error": "In our tests on over 100 crystals, our DFT code's and VASP's mean charges of an element differed by 0.01 e in the median, and by about 0.3 e at most, in perchlorates, where our DFT code's match a calculation with all the electrons."}, "notes": ["A Bader charge is not an oxidation state: in a salt it's usually smaller, and in an alloy it also counts how the atoms share the space.", "Our own script averages the atoms' charges, and gives any maximum of the density on a bond between two like atoms of a non-metal or metalloid to those atoms.", "The remaining notes are on the crystal's structure and ground state.", "In our tests on UO₂, CeO₂ and CeF₃, the gap in r²SCAN+U was about 1 to 3 eV too narrow (against the measured gaps in Chen and Kaltsoyannis, J. Phys. Chem. C 126, 11426, 2022; Lukens et al., Chemical Science, 2023; and Itoh et al., Journal of Luminescence, 2009).", "r²SCAN+U can choose the wrong magnetic order, or give one to a crystal that really has none."], "caution": "The crystal's structure or ground state is in some doubt; see the notes after the results.", "values": {"mean_charges_e": {"Rb": 0.85, "K": 0.87, "Ce": 2.0, "Br": -0.77}, "mean_basin_volumes_Å3": {"Rb": 29.2, "K": 23.4, "Ce": 21.0, "Br": 46.2}}, "structure": {"cell": {"a": 7.902, "b": 8.667, "c": 13.516, "beta": 122.45}, "sites": [["Rb", "2a", 0, 0, 0], ["K", "4e", 0.2025, 0.0798, 0.7326], ["Ce", "2d", 0.5, 0, 0.5], ["Br", "4e", 0.1433, 0.1686, 0.4472], ["Br", "4e", 0.2487, 0.7218, 0.4062], ["Br", "4e", 0.4186, 0.0808, 0.2683]], "relaxed_in": "r²SCAN+U (U = 1 eV on Ce)", "starting_structure": "a calculated one from the Alexandria database"}, "ground_state": {"method": "r²SCAN+U", "program": "our DFT code", "energy_above_hull_meV_per_atom": 30, "magnetic_order": "ferromagnetic", "kind_of_order_is_decided_in_this_method": false}, "notes_on_the_results": {"notes": ["The basins leave out 4% of the cell, where the density is under 0.001 electrons per bohr³.", "The remaining notes are on the crystal's structure and ground state.", "The magnetic order is undecided, since the lowest states are too close to rank with confidence. The spins lie 7.9 Å or more apart and hardly couple, so they would be paramagnetic at all but the lowest temperatures."]}, "run_times": {"this_property": ["Our DFT code, r²SCAN+U single point with Bader charges (20 atoms, 60 k-points, spin-polarised): 46 s on 16 vCPUs (Intel Xeon)."]}}